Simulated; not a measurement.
{"formula": "CuFeO2", "space_group": "R-3m", "property": "effective masses", "method": {"name": "r²SCAN+U without spin–orbit coupling or phonons, as the bare bands' conductivity masses, averaged over each edge's carriers at 300 K", "program": "The DFT code and BoltzTraP2 26.3.1"}, "notes": ["A carrier's mass is the harmonic mean over directions.", "The distance to the next band is the least at one k-point, among the states within 0.1 eV of the edge.", "The masses are averaged over magnetic domains.", "The moments are held in their order, which a real crystal may have lost at 300 K. Another order, even of nearly the same energy, can halve or double a heavy mass.", "The magnetic cell is 4 times as large as the crystal's primitive cell. That folds the bands, so the next band can be the same one, brought from another wavevector.", "These masses can depend strongly on the U, and with the same U two codes differed by a quarter in one of our tests. Real carriers in such a crystal may hop as small polarons, which are left out.", "The remaining notes are on the crystal's structure and ground state.", "r²SCAN binds monovalent Cu in oxides too weakly against divalent Cu and the metal, by about 0.1 eV for each Cu atom in our test against measurement. So it makes Cu₂O unstable against CuO and Cu, though the real one is stable.", "In our tests on oxides, the gap in r²SCAN with a U missed measured ones by 0.5 eV on average, and was about as often too wide as too narrow.", "r²SCAN+U can choose the wrong magnetic order, or give one to a crystal that really has none."], "caution": "Some of these results are doubtful; see the notes after them.", "values": {"electron_mass_mₑ": 1.8, "electron_masses_by_direction_mₑ": {"in the ab plane": 1.6, "along c": 2.4}, "electron_density_of_states_mass_mₑ": 2.7, "effective_density_of_conduction_states_at_300_K_per_cm3": 1.1e+20, "distance_to_the_next_conduction_band_of_its_spin_eV": 0.07, "hole_mass_mₑ": 3.6, "hole_masses_by_direction_mₑ": {"in the ab plane": 2.8, "along c": 8.9}, "hole_density_of_states_mass_mₑ": 12, "effective_density_of_valence_states_at_300_K_per_cm3": 1e+21, "distance_to_the_next_valence_band_of_its_spin_eV": 0.0}, "structure": {"cell": {"a": 3.04, "c": 17.134}, "sites": [["Cu", "3a", 0, 0, 0], ["Fe", "3b", 0, 0, 0.5], ["O", "6c", 0, 0, 0.1066]], "relaxed_in": "r²SCAN+U (U = 2.5 eV on Fe)", "starting_structure": "a guess, made by putting other elements into another crystal's structure, and relaxing or resizing it with learned potentials"}, "ground_state": {"method": "r²SCAN+U", "program": "dft", "energy_above_hull_meV_per_atom": 12, "magnetic_order": "antiferromagnetic"}, "notes_on_the_results": {"notes": ["The gap of these bands, 0.93 eV, is well under HSE06's, 1.69, but HSE06 can overstate the gaps of such compounds, so either may be the nearer.", "The remaining notes are on the crystal's structure and ground state.", "The crystal's relaxation began in space group C2/m with 4 atoms in the primitive cell, and ended within 0.03 Å of the higher symmetry of space group R-3m.", "In its magnetic order, a distortion strains the crystal by up to 0.2%, which is averaged out in the structure that is given."], "on_the_method": {"known_error": "We have no test on magnets or on bands as narrow as its holes', whose masses depend strongly on the functional and the U, and whose real carriers often hop as small polarons."}}, "run_times": {"this_property": ["r²SCAN+U single point with band energies, 6 runs (16 atoms, 240 k-points, spin-polarised): from 30 s (bands at 264 k-points) to 89 s (bands at 299 k-points) on 16 vCPUs, summing to 5.8 min.", "BoltzTraP2, band interpolation and Boltzmann transport (16 atoms, 14 bands, 611 irreducible k-points): 9 s on 4 vCPUs (AMD EPYC).", "Together these used 93 vCPU-minutes."]}}